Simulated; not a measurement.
{"material": "Cu(111) on W-ended W₂B(001) (CuAl₂ structure)", "family": "metal films on borides", "design": {"metal": "Cu(111)", "substrate": "W2B(001):W"}, "interface": "Cu(111) on W-ended W₂B(001) (CuAl₂ structure)", "metal_structure": "fcc", "model": "A clean film on a clean face, at 0 K. It is strained to a common cell with at least six of its atoms to a layer, and never to a smaller one or a multiple of that, even where the two lattices match, so it usually meets the face at many different sites. The work of adhesion is the work to part them, or twice the metal's surface energy if that is less. The contact angle follows from it by the Young–Dupré equation.", "method": "r²SCAN+rVV10 with PAW at 450 eV, in the DFT code. The learned potential PET-MAD searched for the face's reconstruction and the film's placing, and DFT relaxed the lowest that it found, with the ceramic's lower half held and the film's outer layers rigid. There is no dipole correction. Each material's crystal and surface energy, and an insulator's band edges, were calculated once beforehand, and aren't among this design's timed runs.", "check_against_measurements": {"summary": "The work of adhesion was compared with published wetting, mostly read at second hand (Samsonov 1973, Passerone 2006 and 2007, and others). Nearly all is of liquid drops, whose works were divided by 0.78, the median ratio of the liquids' measured tensions to the calculated surface energies. On 18 pairs, changes were 1.21 J/m² off, against 1.36 for predicting none. All 18 were calculated to wet fully, though 13 were measured at over 90°, perhaps on oxidised faces. Each value is then twice the metal's surface energy, whatever the substrate. With one disputed pair, Cu on TiB₂, the method is no better than predicting no change. The height is unchecked. Those pairs are all on TiB₂, ZrB₂ and HfB₂, so the other borides are unchecked, as are films of Sb, Bi and compounds.", "properties": {"work of adhesion": {"bar": "missed, with an error in a change of 1.21 J/m² where at most 0.45 was allowed, and 55% of signs right where 80% were needed", "least_change_taken_as_resolved": "1.3 J/m²"}}}, "warnings": ["This face's ending names its highest atoms, or an ionic crystal's highest cation, which needn't make up its whole outer plane."], "work_of_adhesion_J_per_m2": 3.71, "work_to_part_J_per_m2": 4.27, "work_to_part_before_sides_relax_J_per_m2": 4.66, "work_to_part_by_PET_MAD_J_per_m2": 3.75, "given_back_as_sides_relax_J_per_m2": {"film": 0.27, "ceramic": 0.12}, "contact_angle_degrees": 0, "metal_surface_energy_J_per_m2": 1.85, "ceramic_surface_energy_mean_of_both_faces_J_per_m2": 3.58, "first_layer_above_highest_ceramic_atom_angstrom": 2.16, "first_layer_to_nearest_ceramic_atom": {"Cu–W": {"least_angstrom": 2.49, "mean_angstrom": 2.58, "film_atoms": 23, "film_atoms_near_the_least": 23, "near_means_within_angstrom": 0.35}, "Cu–B": {"least_angstrom": 2.97, "mean_angstrom": 3.73, "film_atoms": 23, "film_atoms_near_the_least": 4, "near_means_within_angstrom": 0.35}}, "in_the_top_angstrom_of_a_cell_of_the_bare_face": "4 W and 1 B", "area_angstrom2": 123.2, "film_principal_strains": [0.0336, -0.0557], "angle_as_laid_between_film_shortest_in_plane_bond_and_face_shortest_repeat_degrees": 11.3, "k_mesh": [3, 3, 1], "crystals": ["W₂B is indexed in I4/mcm, with a = 5.551 Å, c = 4.748 Å, as DFT relaxed it. It started from the Crystallography Open Database's entry 1511333, which PET-MAD relaxed first."], "structure_relaxed_by_PET_MAD": {"cell_angstrom": [[11.102, 0.0, 0.0], [0.0, 11.102, 0.0], [0.0, 0.0, 27.35]], "elements": ["W", "W", "W", "W", "W", "W", "W", "W", "W", "W", "W", "W", "W", "W", "W", "W", "B", "B", "B", "B", "B", "B", "B", "B", "W", "W", "W", "W", "W", "W", "W", "W", "W", "W", "W", "W", "W", "W", "W", "W", "B", "B", "B", "B", "B", "B", "B", "B", "W", "W", "W", "W", "W", "W", "W", "W", "W", "W", "W", "W", "W", "W", "W", "W", "B", "B", "B", "B", "B", "B", "B", "B", "W", "W", "W", "W", "W", "W", "W", "W", "W", "W", "W", "W", "W", "W", "W", "W", "B", "B", "B", "B", "B", "B", "B", "B", "Cu", "Cu", "Cu", "Cu", "Cu", "Cu", "Cu", "Cu", "Cu", "Cu", "Cu", "Cu", "Cu", "Cu", "Cu", "Cu", "Cu", "Cu", "Cu", "Cu", "Cu", "Cu", "Cu", "Cu", "Cu", "Cu", "Cu", "Cu", "Cu", "Cu", "Cu", "Cu", "Cu", "Cu", "Cu", "Cu", "Cu", "Cu", "Cu", "Cu", "Cu", "Cu", "Cu", "Cu", "Cu", "Cu", "Cu", "Cu", "Cu", "Cu", "Cu", "Cu", "Cu", "Cu", "Cu", "Cu", "Cu", "Cu", "Cu", "Cu", "Cu", "Cu", "Cu", "Cu", "Cu", "Cu", "Cu", "Cu", "Cu", "Cu", "Cu", "Cu", "Cu", "Cu", "Cu", "Cu", "Cu", "Cu", "Cu", "Cu", "Cu", "Cu", "Cu", "Cu", "Cu", "Cu", "Cu", "Cu", "Cu", "Cu", "Cu", "Cu"], "positions_angstrom": [[4.611, 9.345, 13.34], [4.513, 3.767, 13.323], [10.122, 9.29, 13.305], [10.164, 3.706, 13.382], [1.033, 7.338, 13.323], [0.982, 1.757, 13.356], [6.546, 7.352, 13.415], [6.528, 1.811, 13.288], [1.746, 10.164, 13.349], [1.8, 4.539, 13.338], [7.314, 10.124, 13.31], [7.294, 4.53, 13.417], [3.713, 6.548, 13.334], [3.814, 0.919, 13.353], [9.348, 6.584, 13.366], [9.283, 0.974, 13.316], [2.794, 8.366, 12.25], [2.765, 2.733, 12.252], [8.309, 8.329, 12.185], [8.343, 2.791, 12.219], [-0.02, 11.102, 12.202], [0.003, 5.542, 12.189], [5.563, 11.11, 12.136], [5.545, 5.56, 12.218], [1.842, 6.507, 10.982], [1.831, 0.943, 10.99], [7.376, 6.495, 11.019], [7.392, 0.951, 10.965], [3.714, 10.158, 10.984], [3.71, 4.598, 10.988], [9.27, 10.161, 10.977], [9.271, 4.608, 11.023], [4.596, 7.389, 11.004], [4.597, 1.839, 10.984], [10.152, 7.379, 10.996], [10.16, 1.831, 10.982], [0.947, 9.269, 10.988], [0.951, 3.71, 10.993], [6.488, 9.267, 10.974], [6.502, 3.73, 11.009], [0.004, -0.002, 9.778], [0.001, 5.546, 9.822], [5.549, 0.003, 9.791], [5.55, 5.552, 9.813], [2.776, 8.324, 9.773], [2.773, 2.774, 9.772], [8.326, 8.318, 9.812], [8.328, 2.783, 9.794], [4.608, 9.269, 8.586], [4.608, 3.718, 8.586], [10.159, 9.269, 8.586], [10.159, 3.718, 8.586], [0.943, 7.384, 8.586], [0.943, 1.833, 8.586], [6.494, 7.384, 8.586], [6.494, 1.833, 8.586], [1.833, 10.159, 8.586], [1.833, 4.608, 8.586], [7.384, 10.159, 8.586], [7.384, 4.608, 8.586], [3.718, 6.494, 8.586], [3.718, 0.943, 8.586], [9.269, 6.494, 8.586], [9.269, 0.943, 8.586], [2.775, 8.326, 7.439], [2.775, 2.775, 7.439], [8.326, 8.326, 7.439], [8.326, 2.775, 7.439], [0.0, 0.0, 7.448], [0.0, 5.551, 7.448], [5.551, 0.0, 7.448], [5.551, 5.551, 7.448], [1.818, 6.512, 6.24], [1.818, 0.961, 6.24], [7.369, 6.512, 6.24], [7.369, 0.961, 6.24], [3.733, 10.14, 6.24], [3.733, 4.589, 6.24], [9.284, 10.14, 6.24], [9.284, 4.589, 6.24], [4.59, 7.369, 6.24], [4.59, 1.819, 6.24], [10.14, 7.369, 6.24], [10.14, 1.819, 6.24], [0.961, 9.283, 6.24], [0.961, 3.732, 6.24], [6.512, 9.283, 6.24], [6.512, 3.732, 6.24], [0.0, 11.101, 5.51], [0.0, 5.55, 5.51], [5.551, 11.101, 5.51], [5.551, 5.55, 5.51], [2.776, 8.326, 5.5], [2.776, 2.775, 5.5], [8.326, 8.326, 5.5], [8.326, 2.775, 5.5], [10.323, 12.698, 15.59], [12.147, 14.285, 15.602], [11.294, 16.567, 15.2], [10.888, 18.922, 15.558], [10.696, 10.282, 15.604], [14.528, 13.123, 15.636], [14.25, 15.505, 15.592], [13.366, 17.718, 15.585], [12.978, 20.091, 15.63], [12.678, 11.628, 15.604], [16.67, 14.198, 15.568], [16.285, 16.659, 15.268], [15.448, 19.003, 15.569], [14.877, 10.462, 15.572], [19.005, 13.405, 15.457], [18.412, 15.785, 15.932], [17.914, 18.204, 15.915], [17.315, 20.523, 15.585], [16.907, 11.774, 15.502], [9.609, 15.019, 15.839], [9.048, 17.345, 15.832], [19.675, 19.721, 15.335], [19.4, 11.025, 15.572], [9.643, 11.081, 17.709], [11.602, 12.504, 17.701], [11.091, 14.9, 17.759], [10.644, 17.327, 17.663], [10.104, 19.784, 17.68], [14.009, 11.528, 17.708], [13.511, 13.958, 17.716], [12.99, 16.327, 17.639], [12.526, 18.759, 17.709], [12.074, 10.091, 17.696], [15.95, 12.93, 17.672], [15.491, 15.326, 17.668], [14.938, 17.722, 17.633], [14.469, 20.177, 17.672], [18.327, 11.986, 17.638], [17.873, 14.369, 17.772], [17.325, 16.835, 17.815], [16.824, 19.258, 17.767], [16.387, 10.538, 17.68], [9.151, 13.45, 17.716], [19.794, 15.902, 17.879], [19.306, 18.333, 17.844], [18.804, 20.695, 17.626], [9.132, 9.636, 19.794], [11.062, 11.084, 19.794], [10.58, 13.497, 19.794], [10.097, 15.911, 19.794], [9.614, 18.324, 19.794], [13.476, 10.118, 19.794], [12.993, 12.532, 19.794], [12.51, 14.945, 19.794], [12.028, 17.359, 19.794], [11.545, 19.772, 19.794], [15.406, 11.566, 19.794], [14.924, 13.98, 19.794], [14.441, 16.393, 19.794], [13.958, 18.807, 19.794], [17.82, 10.601, 19.794], [17.337, 13.014, 19.794], [16.854, 15.428, 19.794], [16.372, 17.841, 19.794], [15.889, 20.255, 19.794], [19.75, 12.049, 19.794], [19.268, 14.462, 19.794], [18.785, 16.876, 19.794], [18.302, 19.289, 19.794], [10.097, 12.21, 21.85], [12.028, 13.658, 21.85], [11.545, 16.071, 21.85], [11.062, 18.485, 21.85], [10.58, 9.797, 21.85], [14.441, 12.693, 21.85], [13.958, 15.106, 21.85], [13.476, 17.52, 21.85], [12.993, 19.933, 21.85], [12.51, 11.245, 21.85], [16.372, 14.141, 21.85], [15.889, 16.554, 21.85], [15.406, 18.968, 21.85], [14.924, 10.279, 21.85], [18.785, 13.175, 21.85], [18.302, 15.589, 21.85], [17.82, 18.002, 21.85], [17.337, 20.416, 21.85], [16.854, 11.727, 21.85], [9.614, 14.623, 21.85], [9.132, 17.037, 21.85], [19.75, 19.45, 21.85], [19.268, 10.762, 21.85]]}, "structure_relaxed_by_DFT": {"cell_angstrom": [[11.102, 0.0, 0.0], [0.0, 11.102, 0.0], [0.0, 0.0, 27.35]], "elements": ["W", "W", "W", "W", "W", "W", "W", "W", "W", "W", "W", "W", "W", "W", "W", "W", "B", "B", "B", "B", "B", "B", "B", "B", "W", "W", "W", "W", "W", "W", "W", "W", "W", "W", "W", "W", "W", "W", "W", "W", "B", "B", "B", "B", "B", "B", "B", "B", "W", "W", "W", "W", "W", "W", "W", "W", "W", "W", "W", "W", "W", "W", "W", "W", "B", "B", "B", "B", "B", "B", "B", "B", "W", "W", "W", "W", "W", "W", "W", "W", "W", "W", "W", "W", "W", "W", "W", "W", "B", "B", "B", "B", "B", "B", "B", "B", "Cu", "Cu", "Cu", "Cu", "Cu", "Cu", "Cu", "Cu", "Cu", "Cu", "Cu", "Cu", "Cu", "Cu", "Cu", "Cu", "Cu", "Cu", "Cu", "Cu", "Cu", "Cu", "Cu", "Cu", "Cu", "Cu", "Cu", "Cu", "Cu", "Cu", "Cu", "Cu", "Cu", "Cu", "Cu", "Cu", "Cu", "Cu", "Cu", "Cu", "Cu", "Cu", "Cu", "Cu", "Cu", "Cu", "Cu", "Cu", "Cu", "Cu", "Cu", "Cu", "Cu", "Cu", "Cu", "Cu", "Cu", "Cu", "Cu", "Cu", "Cu", "Cu", "Cu", "Cu", "Cu", "Cu", "Cu", "Cu", "Cu", "Cu", "Cu", "Cu", "Cu", "Cu", "Cu", "Cu", "Cu", "Cu", "Cu", "Cu", "Cu", "Cu", "Cu", "Cu", "Cu", "Cu", "Cu", "Cu", "Cu", "Cu", "Cu", "Cu"], "positions_angstrom": [[4.634, 9.348, 13.303], [4.474, 3.742, 13.308], [10.13, 9.245, 13.261], [10.19, 3.654, 13.356], [1.038, 7.365, 13.301], [0.914, 1.732, 13.328], [6.475, 7.426, 13.377], [6.488, 1.878, 13.236], [1.765, 10.22, 13.316], [1.84, 4.536, 13.32], [7.304, 10.16, 13.286], [7.333, 4.519, 13.369], [3.681, 6.555, 13.309], [3.827, 0.873, 13.33], [9.346, 6.573, 13.344], [9.298, 0.954, 13.287], [2.792, 8.38, 12.175], [2.743, 2.71, 12.197], [8.293, 8.327, 12.202], [8.353, 2.779, 12.176], [-0.023, 11.083, 12.108], [0.01, 5.53, 12.228], [5.562, 11.12, 12.067], [5.545, 5.565, 12.267], [1.822, 6.494, 10.958], [1.837, 0.947, 10.953], [7.369, 6.495, 11.008], [7.393, 0.959, 10.942], [3.704, 10.152, 10.943], [3.726, 4.605, 10.96], [9.256, 10.144, 10.949], [9.278, 4.607, 11.001], [4.605, 7.38, 10.969], [4.592, 1.844, 10.951], [10.154, 7.362, 10.972], [10.154, 1.832, 10.948], [0.948, 9.261, 10.956], [0.947, 3.714, 10.966], [6.498, 9.264, 10.946], [6.496, 3.744, 10.978], [-0.001, -0.007, 9.802], [-0.004, 5.544, 9.785], [5.549, 0.007, 9.815], [5.553, 5.557, 9.782], [2.776, 8.319, 9.785], [2.771, 2.78, 9.779], [8.327, 8.308, 9.788], [8.325, 2.794, 9.795], [4.608, 9.269, 8.586], [4.608, 3.718, 8.586], [10.159, 9.269, 8.586], [10.159, 3.718, 8.586], [0.943, 7.384, 8.586], [0.943, 1.833, 8.586], [6.494, 7.384, 8.586], [6.494, 1.833, 8.586], [1.833, 10.159, 8.586], [1.833, 4.608, 8.586], [7.384, 10.159, 8.586], [7.384, 4.608, 8.586], [3.718, 6.494, 8.586], [3.718, 0.943, 8.586], [9.269, 6.494, 8.586], [9.269, 0.943, 8.586], [2.775, 8.326, 7.439], [2.775, 2.775, 7.439], [8.326, 8.326, 7.439], [8.326, 2.775, 7.439], [0.0, 0.0, 7.448], [0.0, 5.551, 7.448], [5.551, 0.0, 7.448], [5.551, 5.551, 7.448], [1.818, 6.512, 6.24], [1.818, 0.961, 6.24], [7.369, 6.512, 6.24], [7.369, 0.961, 6.24], [3.733, 10.14, 6.24], [3.733, 4.589, 6.24], [9.284, 10.14, 6.24], [9.284, 4.589, 6.24], [4.59, 7.369, 6.24], [4.59, 1.819, 6.24], [10.14, 7.369, 6.24], [10.14, 1.819, 6.24], [0.961, 9.283, 6.24], [0.961, 3.732, 6.24], [6.512, 9.283, 6.24], [6.512, 3.732, 6.24], [0.0, 11.101, 5.51], [0.0, 5.55, 5.51], [5.551, 11.101, 5.51], [5.551, 5.55, 5.51], [2.776, 8.326, 5.5], [2.776, 2.775, 5.5], [8.326, 8.326, 5.5], [8.326, 2.775, 5.5], [10.323, 12.723, 15.548], [12.182, 14.283, 15.546], [11.342, 16.571, 15.204], [10.922, 18.942, 15.516], [10.708, 10.31, 15.519], [14.553, 13.156, 15.562], [14.268, 15.534, 15.568], [13.38, 17.75, 15.542], [13.02, 20.112, 15.56], [12.694, 11.654, 15.554], [16.69, 14.262, 15.537], [16.295, 16.695, 15.215], [15.452, 19.028, 15.52], [14.911, 10.485, 15.531], [19.015, 13.453, 15.366], [18.445, 15.842, 15.847], [17.951, 18.23, 15.835], [17.33, 20.555, 15.539], [16.921, 11.824, 15.452], [9.632, 15.055, 15.78], [9.104, 17.396, 15.808], [19.712, 19.773, 15.319], [19.396, 11.068, 15.538], [9.643, 11.075, 17.651], [11.601, 12.495, 17.646], [11.094, 14.891, 17.7], [10.646, 17.323, 17.65], [10.097, 19.777, 17.627], [14.012, 11.522, 17.651], [13.516, 13.942, 17.663], [12.99, 16.318, 17.585], [12.525, 18.757, 17.65], [12.073, 10.083, 17.633], [15.952, 12.93, 17.623], [15.491, 15.321, 17.632], [14.939, 17.715, 17.581], [14.469, 20.174, 17.631], [18.323, 11.994, 17.598], [17.885, 14.382, 17.7], [17.332, 16.833, 17.742], [16.824, 19.249, 17.703], [16.387, 10.537, 17.631], [9.145, 13.451, 17.65], [19.793, 15.898, 17.812], [19.295, 18.327, 17.794], [18.795, 20.698, 17.59], [9.137, 9.636, 19.729], [11.068, 11.084, 19.729], [10.585, 13.497, 19.729], [10.103, 15.91, 19.729], [9.62, 18.324, 19.729], [13.481, 10.118, 19.729], [12.999, 12.532, 19.729], [12.516, 14.945, 19.729], [12.033, 17.358, 19.729], [11.551, 19.772, 19.729], [15.412, 11.566, 19.729], [14.929, 13.98, 19.729], [14.447, 16.393, 19.729], [13.964, 18.806, 19.729], [17.826, 10.601, 19.729], [17.343, 13.014, 19.729], [16.86, 15.428, 19.729], [16.378, 17.841, 19.729], [15.895, 20.255, 19.729], [19.756, 12.049, 19.729], [19.274, 14.462, 19.729], [18.791, 16.876, 19.729], [18.308, 19.289, 19.729], [10.103, 12.21, 21.785], [12.033, 13.658, 21.785], [11.551, 16.071, 21.785], [11.068, 18.485, 21.785], [10.585, 9.796, 21.785], [14.447, 12.693, 21.785], [13.964, 15.106, 21.785], [13.481, 17.519, 21.785], [12.999, 19.933, 21.785], [12.516, 11.244, 21.785], [16.378, 14.141, 21.785], [15.895, 16.554, 21.785], [15.412, 18.967, 21.785], [14.929, 10.279, 21.785], [18.791, 13.175, 21.785], [18.308, 15.589, 21.785], [17.826, 18.002, 21.785], [17.343, 20.416, 21.785], [16.86, 11.727, 21.785], [9.62, 14.623, 21.785], [9.137, 17.037, 21.785], [19.756, 19.45, 21.785], [19.274, 10.762, 21.785]]}, "work_of_adhesion_is_capped": "The calculated work to part is larger than the metal's own work of cohesion, so the work of adhesion is the latter. The work to part is the interface's, and a margin of under about 0.1 J/m² doesn't settle which would break first.", "run_times": ["search of a film's placings with PET-MAD (188 atoms): 163 s on 16 vCPUs (AMD EPYC).", "r²SCAN+rVV10 relaxation of a slab (188 atoms): 446 s on 60 vCPUs (AMD EPYC).", "r²SCAN+rVV10 relaxation of a slab, 4 runs (92 to 96 atoms): 65 to 1,169 s each on 16 vCPUs (AMD EPYC)."]}